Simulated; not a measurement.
{"formula": "Y8SiTe3S3", "space_group": "R-3m", "property": "electric field gradients and quadrupole couplings", "method": {"name": "r²SCAN+rVV10", "program": "dft", "known_error": "In our tests on 74 crystals, 83 quadrupole couplings of various elements lay typically 10% from the measured ones, and within 25% four times in five, though small ones can be far off."}, "notes": ["The gradients are for atoms at rest. Vzz is the tensor's principal value of largest size. A coupling is the size of eQVzz/h, for the isotope's tabulated quadrupole moment Q (Stone, IAEA, INDC(NDS)-0833, 2021). A site's number counts its element's sites in the structure's order.", "Spin–orbit coupling is left out, which can move the gradients at and beside Te. In our tests it moved some heavy elements' by next to nothing, and Bi's in Bi₂Se₃ by over half."], "caution": "Some of these results are doubtful; see the notes after them.", "values": {"sites": {"Y1": {"Vzz_1e21_V_per_m2": -0.06, "asymmetry": 0.0}, "Y2": {"Vzz_1e21_V_per_m2": -2.33, "asymmetry": 0.1}, "Si": {"Vzz_1e21_V_per_m2": 0.2, "asymmetry": 0.0}, "Te": {"Vzz_1e21_V_per_m2": -6.51, "asymmetry": 0.74}, "S": {"Vzz_1e21_V_per_m2": -0.75, "asymmetry": 0.95, "Vzz_axis": "at right angles to c", "isotope": "33S", "quadrupole_coupling_size_MHz": 1.25, "highest_NQR_line_MHz": 0.715}}}, "structure": {"cell": {"a": 8.087, "c": 20.77}, "sites": [["Y", "6c", 0, 0, 0.2653], ["Y", "18h", 0.1639, 0.8361, 0.5945], ["Si", "3a", 0, 0, 0], ["Te", "9d", 0.5, 0, 0.5], ["S", "9e", 0.5, 0, 0]], "relaxed_in": "r²SCAN+rVV10", "starting_structure": "a calculated one from the Alexandria database"}, "ground_state": {"method": "r²SCAN+rVV10", "program": "dft", "energy_above_hull_meV_per_atom": 51, "magnetic_order": "none"}, "notes_on_the_results": {"notes": ["By Löwdin's projections, S's p orbital along the axis of Vzz holds 1.56 electrons, and the two across it 1.56 each on average. These counts move charge from anions to cations, so they compare only between sites with like neighbours, and to about 0.03 electron. In our tests an imbalance of under 0.2 electron followed the gradient poorly.", "At Y1, Y2, Si and Te, a coarser mesh of k-points may change the gradient by up to a quarter, or by 0.04 × 10²¹ V/m² where it is small.", "Where the asymmetry is near 1, Vzz's sign and axis say little."]}, "run_times": {"this_property": ["r²SCAN+rVV10 single point with electric field gradients, 2 runs (15 atoms): 14 s (6×6×6 k-mesh) and 18 s (8×8×8 k-mesh) on 16 vCPUs (AMD EPYC).", "r²SCAN+rVV10 single point (15 atoms, 6×6×6 k-mesh): 15 s on 16 vCPUs (AMD EPYC).", "Together these used 13 vCPU-minutes."]}}